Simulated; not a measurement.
{"material": "amorphous Sn₅₄Ga₃₀In₁₆ oxide", "family": "amorphous oxide semiconductors", "design": {"base": "Sn", "second": "Ga", "second_percent": 30, "third": "In", "third_percent": 16, "fourth": null, "fourth_percent": 0}, "nominal_atomic_percent": {"Ga": 10.83, "In": 5.78, "O": 63.9, "Sn": 19.49}, "method": "One cell of this glass, which learned potentials quenched from the melt and DFT then relaxed. One cell's values scatter about the glass's. Springs kept the hot anions from pairing. So fast a quench leaves more disorder than a real glass has, and the composition may really crystallise or unmix. VASP then calculated the cells in r²SCAN+rVV10 at one k-point, without spin. A cell counts as relaxed if no force is over 0.15 eV/Å. A learned potential proposes how the ions follow a strain or a field, and directions in which it slides are pinned. That can leave one cell's modulus a fifth too high. The moduli are Voigt's averages, an upper bound. Neighbours are counted within 1.32 times the cation's usual distance to its three nearest anions, and their means are over the cations. The mean bond length averages each kind of bond's median. The formation energy is from the elements' crystals and molecules, whose runs had their own cutoff and k-meshes, with no correction. The electrons' responses are plain r²SCAN's. ε∞ is from our DFT code, by perturbation theory on a 3×3×3 mesh, with the cells as VASP had relaxed them. The ions' part of κ is VASP's, with Born charges from a finite field at one k-point. The spectrum is VASP's, of independent electrons on a 3×3×3 mesh, with the empty bands raised by HSE06's shift. Tauc's line is fitted where α is 30,000 to 200,000 per cm, and no gap is given where it ends well below the cells' lowest transitions. The index is at 633 nm, from our DFT code's ε∞, with that spectrum's dispersion.", "check_against_measurements": {"summary": "Against measurements on dense films and bulk glasses of oxides and oxynitrides, this method's mean error, and its root-mean-square error in a change, were: density 1% low and 5% (45 cases); Young's modulus 18% low and 21% (29 cases); index 1% high and 3% (34 cases); dielectric constant κ 3% low and 37% (76 cases); Tauc gap 13% low and 23% (31 cases, and 1 with no value). Over amorphous materials of all sorts, they were 1% high and 2% for 50 bond lengths, and 1% high and 13% for 53 coordination numbers. No formation energy or thermal conductivity was compared. Those cases had ε∞ from VASP's finite field at one k-point, so the index and κ with our DFT code's ε∞ haven't been compared with measurements.", "properties": {"density": {"bar": "met", "least_change_taken_as_resolved": "12%"}, "Young's modulus": {"bar": "missed, with an error in a change of 21% (23% among films), against a bar of 11% and 64% for predicting no change", "least_change_taken_as_resolved": "26%"}, "refractive index": {"bar": "missed, with an error in a change of 4.1% among films, against a bar of 3.5% and 19% for predicting no change", "least_change_taken_as_resolved": "7%"}, "dielectric constant κ": {"bar": "missed, with an error in a change of 37% (45% among films), against a bar of 15% and 90% for predicting no change", "least_change_taken_as_resolved": "57%"}, "mean bond length": {"bar": "missed, with an error in a change of 2.7% among films, against a bar of 2% and 22% for predicting no change", "least_change_taken_as_resolved": "4%"}, "mean coordination number": {"bar": "missed, with an error in a change of 13% (15% among films), against a bar of 10% and 69% for predicting no change", "least_change_taken_as_resolved": "17%"}}}, "atoms_in_the_cell": {"Ga": 10, "In": 6, "O": 62, "Sn": 19}, "density_g_per_cm3": 6.395, "youngs_modulus_gpa": 133.71, "mean_coordination": 5.686, "mean_bond_length_angstrom": 2.054, "formation_energy_ev_per_atom": -1.818, "static_dielectric_constant": 15.374, "refractive_index": 2.104, "tauc_gap_ev": 2.394, "bulk_modulus_gpa": 114.757, "shear_modulus_gpa": 51.198, "electronic_dielectric_constant": 4.217, "hse06_gap_between_levels_at_gamma_ev": 2.32, "failures": [], "structure_from_the_learned_potential": {"cubic_cell_side_angstrom": 10.664, "positions_angstrom": {"Ga": [[9.347, 10.496, 0.876], [7.223, 8.214, 10.562], [7.255, 9.207, 5.975], [10.193, 3.048, 5.601], [4.902, 0.055, 9.687], [3.351, 8.092, 3.128], [7.991, 1.0, 3.805], [4.144, 9.254, 5.626], [4.102, 4.315, 8.518], [8.159, 4.338, 3.217]], "In": [[0.829, 7.891, 5.537], [9.872, 0.208, 6.541], [4.624, 1.201, 6.96], [8.878, 5.464, 0.445], [2.215, 0.13, 0.914], [4.098, 7.584, 0.393]], "O": [[7.067, 4.833, 1.324], [10.048, 6.834, 1.594], [8.486, 9.489, 7.462], [0.378, 7.188, 9.408], [3.435, 2.967, 7.435], [3.436, 2.06, 4.492], [3.043, 8.2, 6.756], [5.794, 7.055, 9.948], [4.382, 6.547, 2.268], [7.54, 7.553, 1.639], [6.323, 9.836, 10.587], [0.037, 1.012, 8.469], [8.811, 2.163, 6.677], [5.135, 8.886, 2.164], [2.99, 0.623, 8.81], [2.396, 5.139, 8.838], [5.982, 4.146, 9.007], [9.69, 7.335, 4.563], [3.316, 9.759, 4.027], [9.244, 4.486, 4.864], [5.612, 9.967, 6.403], [3.996, 4.069, 10.475], [1.195, 9.594, 10.185], [1.748, 3.735, 1.826], [9.483, 4.032, 1.971], [5.833, 1.314, 8.62], [4.652, 5.778, 7.426], [10.137, 1.498, 0.753], [8.292, 10.544, 5.193], [0.518, 9.086, 7.468], [7.351, 8.453, 4.118], [10.559, 4.65, 10.038], [1.559, 6.024, 6.4], [4.046, 4.703, 4.791], [10.436, 9.366, 1.936], [8.936, 9.183, 10.292], [0.255, 3.624, 7.512], [1.54, 1.102, 2.638], [7.299, 2.798, 3.611], [7.598, 4.849, 7.129], [5.943, 2.564, 6.129], [9.788, 6.648, 7.165], [0.471, 9.87, 4.919], [4.181, 0.624, 0.693], [2.969, 0.07, 6.387], [8.036, 10.489, 2.217], [3.923, 9.02, 9.472], [2.254, 6.436, 0.558], [7.192, 5.752, 3.984], [8.279, 3.085, 9.478], [1.518, 2.64, 9.916], [6.557, 1.81, 0.921], [7.091, 7.358, 6.654], [9.703, 1.791, 3.968], [2.484, 8.733, 1.587], [5.962, 0.682, 3.683], [4.612, 3.421, 2.507], [0.882, 1.625, 6.014], [8.2, 6.828, 9.453], [4.776, 7.61, 4.781], [0.952, 3.521, 4.202], [2.258, 7.058, 4.203]], "Sn": [[1.97, 0.512, 4.59], [10.132, 2.571, 9.623], [2.01, 4.509, 0.038], [9.03, 8.263, 2.91], [0.59, 5.536, 8.075], [1.737, 2.046, 7.89], [2.805, 3.828, 3.558], [6.068, 7.235, 3.132], [9.559, 8.243, 8.534], [0.819, 7.894, 0.681], [5.712, 3.533, 0.687], [5.416, 2.582, 4.181], [6.502, 6.139, 8.261], [5.913, 0.069, 1.754], [2.307, 9.428, 8.335], [8.407, 6.102, 5.683], [0.113, 2.605, 2.513], [7.251, 2.885, 7.748], [3.484, 6.324, 5.82]]}}, "structure_relaxed_by_dft": {"cubic_cell_side_angstrom": 10.636, "positions_angstrom": {"Ga": [[9.315, 10.483, 0.866], [7.205, 8.189, 10.533], [7.226, 9.173, 5.963], [10.168, 3.046, 5.588], [4.891, 0.064, 9.652], [3.329, 8.064, 3.107], [7.959, 1.004, 3.801], [4.131, 9.219, 5.611], [4.099, 4.296, 8.5], [8.128, 4.334, 3.194]], "In": [[0.812, 7.84, 5.498], [9.844, 0.198, 6.514], [4.612, 1.201, 6.93], [8.864, 5.464, 0.454], [2.196, 0.174, 0.867], [4.08, 7.56, 0.379]], "O": [[7.05, 4.827, 1.344], [10.025, 6.835, 1.598], [8.447, 9.464, 7.455], [0.396, 7.176, 9.372], [3.422, 2.958, 7.405], [3.413, 2.058, 4.479], [3.034, 8.156, 6.745], [5.776, 7.025, 9.921], [4.356, 6.509, 2.258], [7.524, 7.529, 1.641], [6.317, 9.821, 10.554], [0.039, 0.997, 8.454], [8.784, 2.143, 6.659], [5.122, 8.851, 2.152], [2.992, 0.626, 8.806], [2.399, 5.136, 8.811], [5.978, 4.139, 9.002], [9.645, 7.309, 4.538], [3.306, 9.732, 4.013], [9.224, 4.481, 4.843], [5.59, 9.947, 6.407], [3.982, 4.028, 10.453], [1.186, 9.575, 10.131], [1.745, 3.738, 1.824], [9.473, 4.032, 1.961], [5.831, 1.333, 8.593], [4.652, 5.76, 7.405], [10.108, 1.512, 0.753], [8.277, 10.499, 5.169], [0.508, 9.066, 7.427], [7.308, 8.422, 4.117], [10.534, 4.642, 10.007], [1.558, 5.979, 6.374], [4.059, 4.674, 4.796], [10.42, 9.361, 1.927], [8.921, 9.156, 10.261], [0.255, 3.609, 7.495], [1.536, 1.104, 2.622], [7.275, 2.801, 3.633], [7.594, 4.822, 7.118], [5.917, 2.586, 6.124], [9.761, 6.632, 7.133], [0.468, 9.818, 4.871], [4.177, 0.637, 0.698], [2.938, 0.06, 6.388], [8.013, 10.438, 2.224], [3.921, 8.986, 9.425], [2.242, 6.418, 0.567], [7.141, 5.721, 3.995], [8.253, 3.073, 9.463], [1.527, 2.621, 9.898], [6.577, 1.803, 0.946], [7.058, 7.33, 6.647], [9.679, 1.79, 3.958], [2.483, 8.737, 1.564], [5.924, 0.689, 3.689], [4.602, 3.42, 2.496], [0.877, 1.611, 5.993], [8.187, 6.8, 9.421], [4.765, 7.576, 4.774], [0.96, 3.533, 4.207], [2.246, 6.997, 4.17]], "Sn": [[1.953, 0.505, 4.564], [10.107, 2.57, 9.593], [2.009, 4.499, 0.037], [8.996, 8.287, 2.912], [0.587, 5.521, 8.052], [1.731, 2.032, 7.862], [2.802, 3.841, 3.544], [6.043, 7.199, 3.117], [9.539, 8.222, 8.504], [0.819, 7.887, 0.678], [5.71, 3.514, 0.683], [5.389, 2.598, 4.182], [6.492, 6.112, 8.242], [5.888, 0.066, 1.759], [2.301, 9.404, 8.294], [8.373, 6.081, 5.664], [0.12, 2.609, 2.514], [7.231, 2.866, 7.732], [3.482, 6.298, 5.811]]}}, "run_times": ["r²SCAN response to a field in our DFT code, 4 runs (97 atoms): 26 to 29 s each on one H100."]}